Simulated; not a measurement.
{"material": "amorphous Mg₆₀Ni₂₁Al₁₉", "family": "amorphous metals", "design": {"base": "Mg", "second": "Al", "second_percent": 19, "third": "Ni", "third_percent": 21, "fourth": null, "fourth_percent": 0}, "nominal_atomic_percent": {"Al": 19.0, "Mg": 60.0, "Ni": 21.0}, "method": "One cell of this glass, which learned potentials quenched from the melt and DFT then relaxed. One cell's values scatter about the glass's. So fast a quench leaves more disorder than a real glass has, and the composition may really crystallise or unmix. VASP then calculated the cells in r²SCAN at one k-point, without spin. A cell counts as relaxed if no force is over 0.15 eV/Å. For the moduli, our DFT code relaxed the atoms of this cell further, to a tolerance of 0.01 eV/Å, in r²SCAN at one k-point, at VASP's volume and with spin treated as in VASP. No atom moved by more than 0.04 Å. Our DFT code then relaxed the atoms again under each of six strains, at ±1%. A cell gives no moduli if an atom then moves by over 0.15 Å. One k-point is coarse for a metal, so a finer mesh could move the moduli either way. The moduli are Voigt's averages, an upper bound. Neighbours are counted within the mean of their solid-angle shells, and their means are over the atoms. The mean bond length averages each kind of bond's median. The formation energy is from the elements' crystals and molecules, whose runs had their own cutoff and k-meshes, with no correction.", "check_against_measurements": {"summary": "Against measurements on amorphous metals, this method's mean error, and its root-mean-square error in a change, were: density 3% high and 9% (31 cases); Young's modulus 9% low and 17% (58 cases, and 2 with no value). Over amorphous materials of all sorts, they were 1% high and 2% for 50 bond lengths, and 1% high and 13% for 53 coordination numbers. No formation energy or thermal conductivity was compared. Magnetisations were compared almost only for alloys rich in Fe, Co and Ni. The spins start parallel, so a dilute alloy can keep a moment here and really be no ferromagnet, as Co₄₅Y₅₅ did, with 0.12 T. Moduli for which DFT relaxed the atoms under strain, as here, weren't compared with measurements. In those that were, a learned potential proposed how the atoms shift, which relaxes them less fully, and so gives stiffer values. So this record's method is probably further below measured moduli, on average, than that comparison shows.", "properties": {"density": {"bar": "missed, with an error in a change of 9%, against a bar of 5.5% and 80% for predicting no change", "least_change_taken_as_resolved": "10%"}, "Young's modulus": {"bar": "unchecked", "least_change_taken_as_resolved": "22%"}}}, "known_limit": "The mean bond length averages each kind of bond's median length, by their numbers. So it isn't a true mean, and can't show a tail of long bonds.", "atoms_in_the_cell": {"Al": 18, "Mg": 59, "Ni": 21}, "density_g_per_cm3": 2.983, "youngs_modulus_gpa": 60.581, "mean_coordination": 11.98, "mean_bond_length_angstrom": 2.917, "formation_energy_ev_per_atom": -0.108, "bulk_modulus_gpa": 59.612, "shear_modulus_gpa": 22.764, "failures": [], "structure_from_the_learned_potential": {"cubic_cell_side_angstrom": 12.139, "positions_angstrom": {"Al": [[8.33, 5.327, 7.71], [10.833, 5.441, 10.693], [3.888, 7.584, 2.205], [9.922, 9.063, 4.942], [4.343, 2.55, 1.757], [7.962, 2.009, 9.616], [3.897, 2.99, 11.292], [8.17, 6.828, 9.96], [5.429, 6.485, 10.561], [10.719, 7.057, 3.157], [3.805, 5.536, 7.871], [5.751, 8.562, 3.865], [3.075, 5.02, 3.12], [6.054, 1.575, 7.73], [5.149, 0.533, 0.07], [1.864, 6.389, 5.568], [4.023, 2.53, 5.736], [4.401, 10.213, 5.402]], "Mg": [[0.771, 6.249, 8.571], [9.08, 3.853, 5.246], [9.259, 6.857, 0.727], [9.029, 11.75, 4.483], [1.209, 3.693, 10.469], [4.15, 11.567, 8.304], [5.833, 8.836, 8.712], [6.973, 0.774, 2.291], [7.133, 11.419, 9.903], [6.807, 1.738, 5.051], [11.035, 8.761, 7.78], [9.926, 2.342, 2.872], [6.054, 4.032, 9.366], [0.511, 8.809, 4.991], [11.993, 4.551, 4.122], [1.955, 2.458, 3.454], [9.25, 3.888, 0.45], [5.146, 7.288, 6.141], [2.568, 8.802, 7.03], [6.846, 11.045, 6.74], [12.127, 12.097, 3.253], [11.354, 8.241, 10.578], [6.161, 4.546, 6.038], [4.316, 0.517, 3.648], [10.687, 3.869, 8.009], [7.09, 4.239, 2.663], [6.772, 8.806, 11.529], [1.956, 6.229, 12.039], [10.861, 6.359, 6.111], [9.208, 0.957, 7.212], [8.005, 6.758, 4.25], [12.031, 11.499, 11.781], [10.229, 11.278, 9.284], [6.696, 2.85, 11.992], [6.505, 7.03, 1.588], [11.299, 9.546, 2.025], [2.506, 0.149, 1.291], [0.272, 2.069, 0.841], [4.65, 5.171, 0.737], [11.6, 1.913, 5.475], [5.071, 10.244, 1.675], [1.262, 10.395, 9.188], [2.484, 0.652, 10.578], [1.268, 7.213, 2.719], [0.474, 1.289, 8.365], [4.247, 10.317, 10.986], [8.173, 7.991, 7.12], [2.417, 10.125, 3.268], [10.647, 2.244, 10.475], [3.075, 7.814, 9.759], [9.308, 9.899, 11.792], [1.824, 9.118, 0.288], [8.016, 9.788, 2.401], [2.2, 0.188, 5.939], [1.517, 3.779, 6.587], [11.921, 4.887, 1.267], [3.439, 2.608, 8.555], [9.205, 0.576, 0.355], [11.56, 11.244, 6.379]], "Ni": [[3.686, 4.907, 5.52], [5.361, 1.447, 10.018], [8.678, 9.153, 9.347], [8.772, 4.31, 9.932], [9.241, 10.384, 6.904], [4.814, 0.329, 6.082], [4.863, 3.515, 3.803], [7.914, 3.081, 7.463], [6.281, 11.073, 4.112], [2.377, 3.736, 0.973], [7.254, 5.486, 11.777], [6.2, 6.35, 8.254], [9.69, 4.981, 2.921], [7.662, 9.368, 5.018], [3.27, 8.083, 4.509], [7.044, 11.218, 0.346], [11.744, 7.359, 0.796], [3.437, 5.1, 10.156], [4.256, 7.92, 12.047], [10.188, 6.508, 8.665], [5.19, 6.118, 3.715]]}}, "structure_relaxed_by_dft": {"cubic_cell_side_angstrom": 12.061, "positions_angstrom": {"Al": [[8.328, 5.176, 7.625], [10.54, 5.059, 10.398], [3.912, 7.674, 2.121], [9.937, 8.936, 5.041], [4.241, 2.774, 1.865], [7.603, 1.552, 9.746], [3.725, 3.011, 11.37], [8.089, 6.528, 9.867], [5.394, 6.467, 10.465], [10.504, 7.157, 3.015], [3.815, 5.691, 7.929], [5.774, 8.535, 3.746], [3.084, 5.214, 3.226], [5.834, 1.524, 7.676], [4.753, 0.657, 0.317], [1.766, 6.352, 5.532], [3.964, 2.468, 5.796], [4.333, 10.064, 5.314]], "Mg": [[0.848, 5.909, 8.531], [8.934, 3.822, 5.227], [9.242, 6.822, 0.482], [8.966, 11.573, 4.495], [1.063, 3.664, 10.703], [3.993, 11.555, 8.104], [5.534, 8.668, 8.552], [7.008, 0.493, 2.148], [7.643, 10.779, 9.352], [6.757, 1.673, 4.952], [11.239, 8.564, 7.675], [9.49, 2.206, 2.929], [5.918, 3.921, 9.41], [0.699, 8.958, 5.011], [11.897, 4.482, 3.742], [2.069, 2.601, 3.643], [9.16, 3.789, 0.474], [5.237, 7.182, 6.005], [2.68, 8.571, 7.041], [6.768, 10.948, 6.59], [0.085, 0.22, 3.411], [11.571, 7.815, 10.484], [6.087, 4.406, 6.133], [4.335, 0.566, 3.46], [10.6, 3.699, 7.893], [6.974, 4.231, 2.661], [7.002, 8.792, 11.339], [2.03, 6.39, 0.034], [10.85, 6.178, 5.946], [9.123, 0.84, 7.317], [7.931, 6.661, 4.287], [11.994, 11.689, 11.773], [10.47, 11.032, 9.259], [6.586, 2.691, 12.02], [6.568, 7.034, 1.486], [11.297, 9.847, 2.363], [2.192, 0.664, 1.348], [11.918, 2.414, 1.163], [4.628, 5.227, 0.735], [11.342, 1.991, 5.475], [5.356, 10.151, 1.447], [1.311, 10.348, 9.058], [2.47, 0.589, 10.489], [1.231, 7.309, 2.737], [0.502, 1.277, 8.32], [4.558, 10.439, 10.72], [8.148, 7.937, 7.24], [2.524, 10.156, 3.062], [10.446, 2.069, 10.337], [2.902, 7.804, 9.814], [9.76, 9.65, 11.833], [1.893, 9.348, 0.2], [8.197, 9.505, 2.463], [2.148, 0.179, 5.788], [1.44, 3.734, 6.454], [11.682, 5.317, 1.005], [3.265, 2.81, 8.62], [9.192, 0.464, 0.333], [11.47, 11.2, 6.352]], "Ni": [[3.644, 4.91, 5.63], [5.068, 1.282, 10.04], [9.237, 8.639, 9.498], [8.499, 3.899, 9.885], [9.204, 10.253, 7.027], [4.789, 0.254, 5.871], [4.791, 3.606, 3.916], [7.767, 2.915, 7.595], [6.216, 10.945, 4.027], [2.17, 3.965, 1.228], [7.15, 5.275, 11.688], [6.235, 6.237, 8.182], [9.562, 4.981, 2.836], [7.656, 9.237, 5.023], [3.239, 7.962, 4.435], [6.773, 11.937, 11.546], [11.646, 7.882, 0.94], [3.293, 5.082, 10.171], [4.369, 8.051, 11.915], [10.169, 6.406, 8.526], [5.253, 6.125, 3.616]]}}, "run_times": ["tight r²SCAN relaxation in our DFT code, 6 runs (98 to 102 atoms): 20 to 59 s each on 16 vCPUs (AMD EPYC, Intel Xeon).", "r²SCAN relaxations in our DFT code at a strain of each sign, 22 runs (98 to 102 atoms): 46 to 94 s each on 16 vCPUs (AMD EPYC, Intel Xeon)."]}